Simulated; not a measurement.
{"formula": "CuNi2F6", "space_group": "P4_2/mnm", "property": "magnetic ordering temperature, exchange couplings and magnons", "method": {"name": "r²SCAN+U (U = 3 eV on Cu and 2.4 eV on Ni) fit to collinear orders' energies, with a classical Monte Carlo", "program": "The DFT code and UppASD 6.0.2", "known_error": "On oxides and fluorides with a U it was mostly too low, and came within a quarter of the measured ordering temperature for 7 of 9 in our first test but only 1 of 11 in a second, where it gave 0.1 to 2 times the measured one, and it was far too high for a ferromagnetic iodide."}, "notes": ["The couplings are from the energies of collinear orders, with the relaxed crystal held. 23 runs were made, in cells of up to 36 atoms. The k-meshes have 24 to 75 points.", "The Curie–Weiss temperature is much rougher than an ordering temperature, and can have the wrong sign where couplings compete.", "With a U the couplings and magnons may still be too strong. Classical spins order too low, which can hide that in the temperature.", "The remaining notes are on the crystal's structure and ground state.", "In our tests on five chlorides and bromides, the gap in r²SCAN with a U was up to 1.5 eV too narrow. We have tested no fluoride, whose gap may be several eV too narrow.", "r²SCAN+U can choose the wrong magnetic order, or give one to a crystal that really has none.", "Where Cu is beyond divalent, the gap and the moments can be false: r²SCAN with a U gave both to LaCuO₃, whose films are paramagnetic metals (Wang et al., arXiv:2504.07369, 2025)."], "values": {"neel_temperature_K": null}, "structure": {"cell": {"a": 4.609, "c": 9.42}, "sites": [["Cu", "2a", 0, 0, 0], ["Ni", "4e", 0, 0, 0.3329], ["F", "4f", 0.2966, 0.2966, 0], ["F", "8j", 0.3014, 0.3014, 0.3294]], "relaxed_in": "r²SCAN+U (U = 3 eV on Cu and 2.4 eV on Ni)", "starting_structure": "a calculated one from the Alexandria database"}, "ground_state": {"method": "r²SCAN+U", "program": "dft", "energy_above_hull_meV_per_atom": 13, "magnetic_order": "antiferromagnetic"}, "notes_on_the_results": {"notes": ["Without a U, this fit gave KCuF₃ five times its measured temperature, so with spins on Cu none of the figures below is given as a value.", "They are fitted to E = −Σ J e·e over pairs of unit vectors, so a positive J favours parallel spins. There are 16 couplings, out to 6.5 Å, which take in those of longer bonds. Of the couplings, 2 are too small to tell from none, and taken as none. The fit misses the energies by 0.01 meV per spin, where those energies span 21 meV per spin. The spins are Cu 1.0 and Ni 2.0 μB, by the orders' net moments.", "The chief couplings in meV, each with the first atom's number of such neighbours and how their spins lie: Cu–Ni +0.87 (2 at 3.14 Å, parallel), −3.62 (4 at 3.62 Å, opposed), −1.17 (4 at 3.62 Å, opposed), −0.09 (8 at 5.57 Å, parallel); Ni–Ni −0.96 (1 at 3.15 Å, parallel), −2.93 (4 at 3.61 Å, opposed), −0.01 (4 at 4.61 Å, parallel), −0.05 (4 at 5.58 Å, parallel), +0.02 (8 at 5.73 Å, opposed), −0.06 (1 at 6.27 Å, parallel), −0.41 (2 at 6.52 Å, parallel); Cu–Cu −0.01 (8 at 5.73 Å, opposed), −0.44 (2 at 6.52 Å, parallel).", "All of one atom's couplings add up to: Cu +19.4, Ni +19.6 meV. In such a sum each counts as positive where it favours this order. In the model, parallel spins lie 21 meV per spin above this order, with the structure held.", "In the model this order is stable against every small turn, so no spiral, canting or other order lies lower.", "In a classical Monte Carlo (UppASD) it orders at 54 K, against 76 K in mean field. The Curie–Weiss temperature is −78 K.", "Magnons, by UppASD's linear spin-wave theory without anisotropy: their band is 39 meV wide, and long waves travel at 7.0 km/s in the fastest direction and 5.0 in the slowest.", "With the same couplings, quantum spins that all had one S would have mean-field and Curie–Weiss temperatures (S + 1)/S times as large as these classical ones. But the model's moments differ in size, and if the real spins do too, no such factor holds."]}, "run_times": {"this_property": ["r²SCAN+U single point, 12 runs (spin-polarised): from 17 s (18 atoms, 75 k-points) to 64 s (36 atoms, 32 k-points) on 4 vCPUs (AMD EPYC), summing to 7.6 min.", "r²SCAN+U single point, 11 runs (36 atoms, spin-polarised): from 14 s (24 k-points) to 36 s (36 k-points) on 16 vCPUs (AMD EPYC), summing to 4.0 min.", "UppASD, classical Heisenberg Monte Carlo temperature scan with the model's ground state and spin waves (6 spins and 94 couplings per cell, supercells of some thousands of spins): 33 s on 16 vCPUs (AMD EPYC).", "Together these used 1.7 vCPU-hours."]}}